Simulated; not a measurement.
{"step": "H2O* + Cl* → HCl* + OH*", "face": "D0₂₃-ZrAl₃(110)", "about": "Part of a network of reactions for the thermal atomic layer deposition of ZrAl3 on itself. The slab was cut from the crystal at rev-vdW-DF2's lattice (a = 4.007, c = 17.296 Å), and is 8.6 Å thick, with its lowest 57% of atoms held and Al outermost. In rev-vdW-DF2 it had the lowest surface energy of 26 endings of 5 low-index faces that aren't polar, each in its smallest cell, at chemical potentials midway between those of the film's equilibria with its two neighbouring solids. In rev-vdW-DF2's tests of this slab with Cl, CO and an adatom, a finer k-mesh than the energies' moved an energy of adsorption by up to 0.03 eV (1.9%), a wider cell (where the site was the same) by 0.01 eV (0.7%), and more held layers by 0.05 eV (3.6%), where the percentages are of those energies' mean size. The film is taken to be this form of the crystal, though it may grow in another, or be amorphous.", "method": "Plane-wave PAW DFT in our DFT code. rev-vdW-DF2 made the structures and vibrations, from starts that learned potentials proposed, and r²SCAN+rVV10, optB88-vdW and RPBE are single points on those structures. optB88-vdW is close kin to rev-vdW-DF2, so their agreement shows little, and RPBE has no dispersion, so it binds large fragments too weakly. A star marks what is adsorbed. Each fragment is alone in its cell on a clean face, where a film that grows is crowded and rough. Energies are electronic, with no zero-point energy unless they say so. The slab is Al66Zr18, with its lowest 48 atoms held, in a cell of 1.47 nm² by 25 Å, with a dipole correction. Its k-mesh is 2×2 shifted for structures and 3×3 shifted for energies, which are extrapolated from a Gaussian smearing of 0.2 eV. Each energy had a search for lower electronic states. rev-vdW-DF2's also tested for a magnet, and the other methods have spin only where it found one. Wavenumbers are with the slab held still, so by the reduced mass the stretch of a bond to one of its atoms is too low, by up to about half where that atom is much the lighter. Reactants and products are each at their lowest found, and apart, from runs that aren't among those timed here. Atoms count as bonded within 1.22 times the sum of their covalent radii plus 0.1 Å, and hollows of different stacking aren't told apart.", "search": "The learned potential PET-MAD began 18 scans and 40 guesses with the bonds half made, and refined the lowest, which it also tried at 24 other places. Another learned potential climbed from 32 copies of the lowest tops. DFT tried 4 of the lowest paths, and a lower one may exist. Moves between sites and conformers are taken to be faster than the step. One calculator jumped between all these structures, which is the likely cause of any warning on its trajectory's energy.", "known_errors": ["Against 15 barriers of small molecules on Ru, Rh, Ir and NiAl, derived from measurements (three are those of functionals that match molecular beams, one of them RPBE), the mean absolute error was 0.41 eV (46% of the mean size) in rev-vdW-DF2, 0.50 (55%) in r²SCAN+rVV10, 0.35 (39%) in optB88-vdW and 0.16 (18%) in RPBE. On average rev-vdW-DF2 put the 7 from the gas 0.56 eV (77%) too low, the 5 splittings on the surface 0.29 eV (31%) too low and the 3 recombinations 0.28 eV (22%) too high. In rev-vdW-DF2, 29 differences between them of over 0.2 eV (0.87 on average) were 58% off, and 86% had the right sign. So rev-vdW-DF2 missed our pass mark (0.2 eV and 25%, with differences under 50% off and 85% right in sign). RPBE met it. Trends between faces are barely tested. No measured case had a halogen, a precursor or a large ligand, or was on Mo or a silicide.", "A random 162 steps were searched again on PET-MAD alone, about three times as hard and from another seed. In rev-vdW-DF2 its top was over 0.1 eV lower (about 14% of a typical barrier) in 24, and that much higher in 11. Only 10 of the lower ones were converged saddles that lead to the products, and those were at most 0.5 eV lower.", "As a test of the program alone, VASP made r²SCAN+rVV10 single points on the same structures for 1099 steps of smaller fragments without spin. Its barriers differed from our DFT code's by a mean 0.004 eV (0.6% of their mean size), and by at most 0.03."], "outcome": "The top is a saddle that was converged on DFT's forces, with a negative curvature along its mode. DFT relaxations from its two sides gave the structures before and after it. Those could stop at 0.05 eV/Å, so either may be a shelf and no true minimum.", "top_above_the_reactants_eV": {"rev-vdW-DF2": 0.74, "r²SCAN+rVV10": 0.87, "optB88-vdW": 0.72, "RPBE": 0.84, "range": "0.15 eV, 19% of their mean size (0.15 eV without RPBE)"}, "reaction_energy_eV": {"rev-vdW-DF2": 0.48, "r²SCAN+rVV10": 0.53, "optB88-vdW": 0.44, "RPBE": 0.46, "range": "0.09 eV, 19% of their mean size (0.09 eV without RPBE)", "signs": "agree"}, "rates": {"about": "By transition-state theory, at kT/h over the highest in free energy of the top and the two sides, with no tunnelling, diffusion or count of equivalent paths. Where two fragments meet, a constant is per site, and is to be multiplied by both coverages. The adsorbate's atoms vibrate harmonically on a rigid slab, with imaginary modes and those under 50 cm⁻¹ raised to that, which understates the entropy of what is loosely bound.", "°C": [200, 300, 400], "forward": {"rev-vdW-DF2_zero_point_change_to_the_top_eV": -0.13, "rev-vdW-DF2_prefactor_over_the_top_at_300_°C_per_s": "1.6e+12", "log10_rate_constant_per_s": {"rev-vdW-DF2": [5.7, 6.8, 7.6], "r²SCAN+rVV10": [4.3, 5.7, 6.6], "optB88-vdW": [5.9, 7.0, 7.7], "RPBE": [4.7, 6.0, 6.9], "range": [1.6, 1.3, 1.1], "range_without_RPBE": [1.6, 1.3, 1.1]}}, "backward": {"rev-vdW-DF2_zero_point_change_to_the_top_eV": -0.02, "rev-vdW-DF2_prefactor_over_the_top_at_300_°C_per_s": "5.3e+11", "log10_rate_constant_per_s": {"rev-vdW-DF2": [9.2, 9.6, 9.9], "r²SCAN+rVV10": [8.4, 8.9, 9.3], "optB88-vdW": [8.9, 9.4, 9.7], "RPBE": [7.9, 8.5, 9.0], "range": [1.3, 1.1, 0.9], "range_without_RPBE": [0.8, 0.7, 0.6]}}}, "in_rev-vdW-DF2": {"apart": {"H2O*": "O to 1 Al", "Cl*": "Cl to 2 Al", "HCl*": "no bond to the slab", "OH*": "O to 2 Al"}, "along_the_path": {"before": {"eV_against_the_top_on_the_structures_mesh": -0.65, "parting_O1–H2_Å": 1.01, "forming_H2–Cl4_Å": 2.1, "bonded": "O to 1 Al; Cl to 1 Al"}, "top": {"eV_against_the_top_on_the_structures_mesh": 0.0, "parting_O1–H2_Å": 1.35, "forming_H2–Cl4_Å": 1.49, "bonded": "O to 2 Al; Cl to 1 Al"}, "after": {"eV_against_the_top_on_the_structures_mesh": -0.27, "parting_O1–H2_Å": 1.91, "forming_H2–Cl4_Å": 1.31, "bonded": "O to 2 Al"}}, "at_the_top": {"bonds_to_the_slab_Å": {"O1–Al(s)": [1.95, 2.38], "Cl4–Al(s)": [2.77]}, "own_bonds_Å": {"O1–H3": 0.98, "H2–Cl4": 1.49}, "bader_charge_e": -0.95, "bader_charges_e": {"O1": -1.38, "H2": 0.47, "H3": 0.56, "Cl4": -0.61}, "work_function_eV": {"clean": 4.21, "with_it": 4.1}, "largest_move_of_a_slab_atom_Å": 0.19, "wavenumbers_cm-1": "378i 45 83 102 174 335 588 701 796 930 1196 3590", "structure_Å": "O1 0.00 0.00 1.49; H2 -0.76 1.04 1.89; H3 0.44 -0.38 2.28; Cl4 -1.56 2.23 2.29; Al(s) -0.97 -1.54 -0.04; Al(s) 1.12 0.57 0.00; Al(s) -1.93 3.42 -0.18"}}, "run_times": ["a search for a fragment's poses with the learned potential PET-MAD (87 atoms): 123 s on 16 vCPUs (Intel Xeon).", "a search for a step's saddles with the learned potential PET-MAD (88 atoms): 605 s on 16 vCPUs (AMD EPYC).", "rev-vdW-DF2 search for a saddle and its ends in our DFT code, with the learned potential PET-MAD choosing the steps, 2 runs (88 atoms): 574 to 636 s each on 16 vCPUs (AMD EPYC, Intel Xeon).", "rev-vdW-DF2 relaxation of a slab in our DFT code (84 atoms): 34 s on 16 vCPUs (Intel Xeon).", "rev-vdW-DF2 single point on a slab in our DFT code, with a search for lower electronic states, 3 runs (84 to 88 atoms): 63 to 843 s each on 16 vCPUs (AMD EPYC, Intel Xeon).", "r²SCAN+rVV10 single point on a slab in our DFT code, with a search for lower electronic states, 2 runs (84 to 88 atoms): 99 to 108 s each on 16 vCPUs (AMD EPYC).", "optB88-vdW single point on a slab in our DFT code, with a search for lower electronic states, 2 runs (84 to 88 atoms): 42 to 56 s each on 16 vCPUs (AMD EPYC).", "RPBE single point on a slab in our DFT code, with a search for lower electronic states, 2 runs (84 to 88 atoms): 31 s each on 16 vCPUs (AMD EPYC).", "searches for saddles and their ends with a learned potential, and not DFT (88 atoms): 35 s on one shared H100.", "rev-vdW-DF2 force constants of an adsorbate by finite differences in our DFT code (88 atoms): 280 s on 16 vCPUs (AMD EPYC)."]}